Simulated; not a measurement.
{"formula": "Ag2AlBSe4", "space_group": "I-4", "property": "point defect", "of": {"defect": "Ag vacancy", "site": ["Ag", "2c", 0, 0.5, 0.25]}, "method": {"name": "DD-RSH-CAM supercell at one k-point, with the atoms held where r²SCAN left them after a search in PBEsol, and corrected for its size", "program": "VASP 6.6.1, with our DFT code for the band gap and the permittivities, and pydefect 0.10.1 for the correction"}, "notes": ["A shallow level's depth isn't the hybrid's own, since the model takes its mass and permittivity from the study in r²SCAN.", "The remaining notes are on the crystal's structure and ground state.", "r²SCAN puts Cu's and Ag's filled d levels too high, so such a compound's gap is typically 0.6 to 1.1 eV too narrow, and can close."], "caution": "Some of these results are doubtful; see the notes after them.", "values": {"host_band_gap_eV": 2.79, "stable_charges": [0, -1], "transition_levels": [{"charges": "0/-1", "above_valence_band_eV": 0.12, "below_conduction_band_eV": 2.67, "kind": "shallow acceptor"}]}, "structure": {"cell": {"a": 5.87, "c": 10.145}, "sites": [["Ag", "2a", 0, 0, 0], ["Ag", "2c", 0, 0.5, 0.25], ["Al", "2b", 0, 0, 0.5], ["B", "2d", 0, 0.5, 0.75], ["Se", "8g", 0.191, 0.2773, 0.635]], "relaxed_in": "r²SCAN", "starting_structure": "a calculated one from the Alexandria database"}, "ground_state": {"method": "r²SCAN", "program": "our DFT code", "energy_above_hull_meV_per_atom": 37, "magnetic_order": "none"}, "notes_on_the_results": {"notes": ["Charges from +1 to −1 were calculated, in a supercell of 48 atoms whose images lie 10.6 Å apart. There, at one mean-value k-point, away from Γ, VASP relaxed seven defect structures with PBEsol, and then, with r²SCAN, the best at each charge that the defect held. A relaxation stops, often at its first step in the second functional, once it is predicted to gain under 4 meV more in the first or 8 meV in the second, and that gain is counted. One that runs out of steps may have up to 50 meV left. The size correction (after Kumagai and Oba) uses a static permittivity of 8.7 to 9.8 by axis. Of two sites it is on the one that is lowest at a charge of −1, by 0.06 eV in PBEsol. Its other charges were started only there, and on another site its levels may differ.", "VASP then ran DD-RSH-CAM on two of the defect's structures and on the perfect cell, with the atoms held. Those are the states that were stable in r²SCAN or might become so, and the hybrid hasn't tested any other charge. The valence-band top is the perfect cell's highest level, moved by r²SCAN's step from its k-point to the true top, and the gap of 2.8 eV is DD-RSH-CAM's by our DFT code. DD-RSH-CAM's share of exact exchange falls from 100% at short range to 14% at long range, which is the inverse of the crystal's electronic permittivity, and is half way between at 0.4 Å.", "As the Fermi level rises through the gap, the defect's charge goes from 0 to −1. (0/−1) is shallow: no deeper state of its hole was found, and a hydrogen-like model with a calculated band mass of 0.82 free-electron masses binds it by roughly 0.12 eV. No positive state was found to be stable in the gap.", "Counting from the valence-band top, the study from r²SCAN's energies, in HSE06's gap of 2.4 eV, has (0/−1) shallow, about 0.12 eV from the valence-band top by a hydrogen-like model.", "At a charge of −1, its 4 nearest Se (at first 2.70 Å away) move about 0.15 Å inwards.", "In DD-RSH-CAM some of the charge is in a band at a charge of 0, so that state is left out.", "These further numbers aren't settled. A state at a charge of 0 isn't counted, since some of the charge is in a band. If it is counted, then by DD-RSH-CAM's own states, at 0 and −1, (0/−1) lies 0.35 eV above the valence-band top. The energy of so spread a hole depends on the cell. At its one k-point, the perfect crystal's highest filled level lies 0.05 eV below the valence-band top, and the hole gains up to 0.26 eV by exchange with itself."], "on_the_method": {"known_error": "This sort of defect wasn't checked systematically, but donors' levels deeper than 0.1 eV were 0.4 eV from measured ones on average, and anion vacancies' 0.2 eV."}}, "run_times": {"this_property": ["Our DFT code, r²SCAN DFPT permittivity and Born charges with their ground state (8 atoms, 5×5×5 k-mesh, further k-points of its own for the field's response): 31 s on 16 vCPUs (AMD EPYC).", "Our DFT code, RPA@r²SCAN dielectric matrix at one q-point with its ground state (8 atoms, 4 k-points, 729 empty bands, 150 eV screening cutoff): 13 s on 16 vCPUs (AMD EPYC).", "Our DFT code, DD-RSH-CAM single point (8 atoms, 4×4×4 k-mesh): 37 s on 16 vCPUs (AMD EPYC).", "Our DFT code, DD-RSH-CAM's screened stand-in single point with band energies (8 atoms, 4×4×4 k-mesh, bands at 1 k-point): 51 s on 16 vCPUs (AMD EPYC).", "Our DFT code, r²SCAN single point (8 atoms, 4×4×4 k-mesh): 5 s on 4 vCPUs (AMD EPYC 9R45).", "Our DFT code, HSE06 single point with band energies (8 atoms, 4×4×4 k-mesh, bands at 1 k-point): 47 s on 16 vCPUs (AMD EPYC).", "Our DFT code, r²SCAN single point with band energies (8 atoms, 5×5×5 k-mesh, bands at 4 k-points): 10 s on 4 vCPUs (AMD EPYC).", "Our DFT code, r²SCAN DFPT Γ-point phonons, permittivity and Born charges with their ground state (8 atoms, 5×5×5 k-mesh, further k-points of its own for the field's response): 48 s on 16 vCPUs (AMD EPYC).", "pydefect, finite-size charge corrections, 7 runs: 2 to 3 s each on 4 vCPUs (AMD EPYC), summing to 19 s.", "Its runs, timed or not, include those on the perfect crystal, and the semilocal search for the defect's structures."]}}